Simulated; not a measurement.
{"formula": "YIn2Sn", "space_group": "I-4m2", "property": "optical response and colour of a metal", "method": {"name": "r²SCAN", "program": "dft", "known_error": "In our tests on 21 metals, its reflectance near 633 nm missed the measured one by 4 percentage points in the median, but by 19 to 28 in copper, TiN and AuAl₂, and in an earlier test by 38 in VN."}, "notes": ["The spectrum is that of independent particles, without local fields or spin–orbit coupling. The free electrons' damping isn't calculated, but taken as 0.1 eV. The transitions between bands are smeared by 0.1 eV, and their lifetimes, which would smooth peaks and dips, are left out.", "A reflectance is a flat surface's at normal incidence, and the colour is that of its mirror reflection in daylight. They and ε are means over polarisations. The film is free-standing and has that mean ε, and the sunlight is AM1.5G. The sphere is far smaller than the wavelength, and a value for a range is a mean over photon energy.", "The lowest plasmon is taken as the first energy at which ε₁ rises through zero with an ε₂ under 2, or under 5 if that zero is sharp. The strongest peak of energy loss can lie far higher. Over 8 eV ε₁ often grazes zero, so the plasmon can be many eV wide, and another zero could have counted. Its energy hasn't been tested against measurement.", "The remaining notes are on the crystal's structure and ground state.", "r²SCAN puts grey tin, the reference for Sn, about 0.1 eV per atom too far below white tin, the metal (against the real difference in Mehl et al., arXiv:2010.07168). So a metal's formation energy can be about 0.1 eV too high for each Sn atom, as our fit to measured intermetallics also finds, with a wide scatter. That changes its energy above the hull only where elemental Sn is a competing phase."], "caution": "The crystal's structure or ground state is in some doubt; see the notes after the results.", "values": {"unscreened_plasma_energy_of_free_electrons_eV": 5.41, "least_unscreened_plasma_energy_over_polarisations_eV": 5.08, "polarisation_of_plasmon_and_onset": "none, as they are those of the mean ε", "lowest_plasmon_eV": 12.69, "interband_onset_eV": null, "reflectance_percent": {"450 nm": 71, "550 nm": 72, "633 nm": 69, "650 nm": 67}, "permittivity_at_633_nm": {"ε1": -6.8, "ε2": 49}, "interband_ε2": {"0.5 eV": 57, "0.75 eV": 34, "1 eV": 36, "1.25 eV": 37, "1.5 eV": 38, "2 eV": 47, "3 eV": 14, "5 eV": 5.2}, "plasmonic_quality_−ε1/ε2_at_633_nm": 0.14, "colour_CIELAB": {"L*": 88, "a*": -2, "b*": 1, "C*": 2}, "sunlight_absorbed_by_an_opaque_piece_percent": 32, "daylight_through_a_10_nm_film_percent": 10, "width_of_hyperbolic_range_eV": 0.0, "absorption_of_a_small_sphere_in_water_um2_per_um3": {"400 to 700 nm": 9.1, "700 to 1350 nm": 3.6}, "mean_interband_ε2_from_800_to_2500_nm": 38}, "structure": {"cell": {"a": 4.465, "c": 10.04}, "sites": [["Y", "2a", 0, 0, 0], ["In", "2b", 0, 0, 0.5], ["In", "2c", 0, 0.5, 0.25], ["Sn", "2d", 0, 0.5, 0.75]], "relaxed_in": "r²SCAN", "starting_structure": "a calculated one from the Alexandria database"}, "ground_state": {"method": "r²SCAN", "program": "dft", "energy_above_hull_meV_per_atom": 38, "magnetic_order": "none"}, "notes_on_the_results": {"notes": ["The free electrons' plasma energy is 5.41 eV (5.6 across c and 5.1 along c). The mean ε₁ first rises through zero at 1.07 eV, but with an ε₂ of 37 that is too damped to count as a plasmon. The lowest zero that is sharp, or has little loss, is the plasmon at 12.69 eV.", "Up to 8 eV, the mean ε₂ of the transitions between bands has a local peak of 48 at 1.9 eV. It is already over 1 at 0.3 eV, the lowest energy that is looked at, so no onset is given. A clear window, in which it stays under 1 just above the plasmon, is looked for only where the plasmon lies under 5 eV.", "The absorption of a small sphere of it in water has no strong, clear peak between 0.5 and 5 eV, but rises to 85 μm² per μm³ by 5 eV. The sphere's plasmon needs ε₁ near −3.5 and a small ε₂.", "From 0.90 eV to 1.17 eV, ε₁ is negative for one polarisation and positive for another, and that is the widest of several such stretches. But to count as hyperbolic it has to be larger in size than ε₂ in both, and no such range is 0.05 eV wide. Within that stretch it comes nearest at 1.01 eV, where ε is −6.7 + 41i across c and 5.4 + 33i along c.", "The remaining notes are on the crystal's structure and ground state.", "Another structure of this formula, one from Alexandria in space group P4/mmm, lies 25 meV per atom below the crystal."]}, "run_times": {"this_property": ["r²SCAN single point with independent-particle optics (4 atoms, 600 k-points, 60 bands, k·p interpolation between the k-points): 29 s on 4 vCPUs (Intel Xeon)."]}}